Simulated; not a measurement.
{"formula": "SrMg2As2", "space_group": "P-3m1", "property": "point defect", "of": {"defect": "Sr vacancy"}, "method": {"name": "r²SCAN+rVV10 supercell at one k-point, searched from several starting structures in PBEsol, corrected for its size, and set against HSE06's band edges", "program": "VASP 6.6.1, with our DFT code for the band edges and the permittivity, and pydefect 0.10.1 for the correction"}, "notes": ["Charges from +2 to −2 were calculated, in a supercell of 50 atoms whose images lie 10.6 Å apart. There, at one mean-value k-point, away from Γ, VASP relaxed 16 defect structures with PBEsol, and then, with r²SCAN+rVV10, the best at each charge that the defect held. A relaxation stops, often at its first step in the second functional, once it is predicted to gain under 4 meV more in the first or 8 meV in the second, and that gain is counted. One that runs out of steps may have up to 50 meV left. The size correction (after Kumagai and Oba) uses a static permittivity of 12.4 to 14.2 by axis.", "At a charge of 0 or above, the vacancy's holes can bond the anions around it in many ways. So further starting structures brought those anions together, or moved one towards the empty site. The most promising new structures, if any, were also relaxed in r²SCAN+rVV10, and count where it finds them clearly lower. A still lower one isn't ruled out.", "Only the nearest neighbours are listed, so longer bonds may be left out.", "The remaining notes are on the crystal's structure and ground state.", "The gap in r²SCAN+rVV10 is typically 20 to 30% too narrow, by our tests."], "caution": "Some of these results are doubtful; see the notes after them.", "values": {"host_band_gap_eV": 1.95, "stable_charges": [0, -1, -2], "transition_levels": [{"charges": "0/-1", "above_valence_band_eV": 0.05, "below_conduction_band_eV": 1.9, "kind": "shallow acceptor"}, {"charges": "-1/-2", "above_valence_band_eV": 0.2, "below_conduction_band_eV": 1.75, "kind": "shallow acceptor"}], "formation_energy_with_fermi_level_at_valence_band_top_eV": {"+2": 3.27, "0": 2.94, "-1": 2.99, "-2": 3.19}, "formation_energy_with_fermi_level_in_mid_gap_eV": 1.24, "growth_for_these_energies": {"favours_the_defect": "most", "chemical_potentials_from_elements_at_0_K_eV": {"Sr": -3.16}, "in_equilibrium_with": ["solid Mg₃As₂ from the Materials Project", "solid MgAs₄ from the Materials Project"]}, "opposite_growth": {"chemical_potentials_from_elements_at_0_K_eV": {"Sr": -0.6}, "in_equilibrium_with": ["elemental Mg", "solid Sr₂MgAs₂ from OQMD"], "adds_to_formation_energy_eV": 2.56}}, "structure": {"cell": {"a": 4.401, "c": 7.385}, "sites": [["Sr", "1a", 0, 0, 0], ["Mg", "2d", "1/3", "2/3", 0.3715], ["As", "2d", "1/3", "2/3", 0.738]], "relaxed_in": "r²SCAN+rVV10", "starting_structure": "a calculated one from the Materials Project"}, "ground_state": {"method": "r²SCAN+rVV10", "program": "our DFT code", "energy_above_hull_meV_per_atom": 0, "magnetic_order": "none"}, "notes_on_the_results": {"notes": ["Aligned by the mean electrostatic potential, HSE06's valence-band top lies 0.21 eV below r²SCAN+rVV10's, and its conduction-band bottom 0.06 eV above r²SCAN+rVV10's, whose gap is 1.68 eV with the supercell's settings. Unless it is said below, a deep level stays put while those edges move, so its depth changes by that edge's shift.", "The level (0/−1) is shallow: no deeper state of its hole was found by a search that began in PBEsol, and a hydrogen-like model with a calculated band mass of 0.62 free-electron masses binds it by roughly 0.05 eV. The level (−1/−2) is shallow: no deeper state of its hole was found by a search that began in PBEsol, and a hydrogen-like model with a calculated band mass of 0.62 free-electron masses binds it by roughly 0.2 eV. No positive state was found to be stable in the gap (though the crossing (+2/−2) lies only 0.02 eV inside the valence band).", "At a charge of −2, its 6 nearest As (at first 3.19 Å away) move about 0.1 Å outwards, and its 6 nearest Mg (at first 3.74 Å away) move about 0.1 Å inwards.", "At a charge of +2 it or the atoms near it can rearrange, but the best such structure that was found misses being stable by 0.33 eV where it comes nearest: one As atom nearby moves 2.7 Å, into the empty site, and then has 2 As at 2.57 to 2.61 Å and 2 Mg at 3.06 to 3.12 Å.", "With the Fermi level at the valence-band top, the formation energy is 3.95 eV at a charge of +1. By these runs that charge is never stable, and in a larger cell the defect may not keep it.", "With the Fermi level less than 0.35 eV below the conduction-band bottom its energy is below zero, so it would form until it had pushed the Fermi level back."], "on_the_method": {"known_error": "This sort of defect wasn't checked systematically, but donors' levels deeper than 0.1 eV were 0.4 eV from measured ones on average, and anion vacancies' 0.6 eV; formation energies were 0.5 eV off for Schottky and Frenkel pairs, nearly all in halides, and a like calculation of neutral oxygen vacancies was 0.8 eV off."}}, "run_times": {"this_property": ["Our DFT code, r²SCAN single point, 2 runs (5 atoms): 6 s (75 k-points) and 7 s (375 k-points) on 4 vCPUs (AMD EPYC).", "Our DFT code, r²SCAN single point with band energies, 2 runs (5 atoms, 75 k-points): 7 s (bands at 25 k-points) and 9 s (bands at 69 k-points) on 4 vCPUs (AMD EPYC).", "Our DFT code, HSE06 single point with band energies (5 atoms, 75 k-points, bands at 4 k-points): 20 s on 16 vCPUs (AMD EPYC).", "Our DFT code, r²SCAN single point with band energies (5 atoms, 196 k-points, bands at 4 k-points): 6 s on 4 vCPUs (AMD EPYC).", "Our DFT code, r²SCAN DFPT Γ-point phonons, permittivity and Born charges with their ground state (5 atoms, 144 k-points, 320-point k-mesh for the density and further k-points of its own for the field's response): 20 s on 16 vCPUs (AMD EPYC).", "pydefect, finite-size charge corrections, 15 runs: 2 to 3 s each on 4 vCPUs, summing to 39 s.", "Its runs, timed or not, include those on the perfect crystal, and any on an element, but not those behind its hull of competing phases."]}}